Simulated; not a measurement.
{"material": "amorphous Sb₂₉Ge₂₈Si₆S₃₇", "family": "selector and phase-change alloys", "design": {"base": "S", "second": "Ge", "second_percent": 28, "third": "Si", "third_percent": 6, "fourth": "Sb", "fourth_percent": 29}, "nominal_atomic_percent": {"Ge": 28.0, "S": 37.0, "Sb": 29.0, "Si": 6.0}, "method": "One cell of this glass, which learned potentials quenched from the melt and DFT then relaxed. One cell's values scatter about the glass's. The melts were cooled under a load, which was chosen to bring six trial glasses near their measured densities. So fast a quench leaves more disorder than a real glass has, and the composition may really crystallise or unmix. VASP then calculated the cells in r²SCAN+rVV10 at one k-point, without spin. A cell counts as relaxed if no force is over 0.15 eV/Å. A learned potential proposes how the ions follow a strain or a field, and directions in which it slides are pinned. That can leave one cell's modulus a fifth too high. The moduli are Voigt's averages, an upper bound. Neighbours are counted within 0.4 Å of the sum of their covalent radii but not across four-membered rings, and their means are over the atoms. The mean bond length averages each kind of bond's median. The formation energy is from the elements' crystals and molecules, whose runs had their own cutoff and k-meshes, with no correction. The electrons' responses are plain r²SCAN's. The spectrum is of independent electrons on a finer mesh, with the empty bands raised by HSE06's shift. Tauc's line is fitted where α is 100,000 to 400,000 per cm. The index is at 1550 nm, from that spectrum alone. The index leaves out the defects' absorption, below the Tauc gap or under 0.25 eV in r²SCAN. A nearly gapless cell's index can be a fifth from the others'.", "check_against_measurements": {"summary": "Against measurements on chalcogenide films and glasses, this method's mean error, and its root-mean-square error in a change, were: density 3% low and 4% (32 cases, and 1 with no value); Young's modulus 14% low and 20% (32 cases); index 7% high and 11% (18 cases); dielectric constant κ 4% high and 24% (8 cases, and 2 with no value); Tauc gap 22% low and 29% (27 cases). Over amorphous materials of all sorts, they were 1% high and 2% for 50 bond lengths, and 1% high and 13% for 53 coordination numbers. Between like materials the Tauc gap did no better than predicting no change. There were too few cases to judge dielectric constant κ. No formation energy or thermal conductivity was compared.", "properties": {"density": {"bar": "met", "least_change_taken_as_resolved": "10%"}, "Young's modulus": {"bar": "missed, with an error in a change of 20%, against a bar of 13% and 44% for predicting no change", "least_change_taken_as_resolved": "22%"}, "refractive index": {"bar": "missed, with an error in a change of 11%, against a bar of 3.5% and 22% for predicting no change", "least_change_taken_as_resolved": "13%"}, "mean bond length": {"bar": "missed, with an error in a change of 2.7% among films, against a bar of 2% and 22% for predicting no change", "least_change_taken_as_resolved": "4%"}, "mean coordination number": {"bar": "missed, with an error in a change of 13% (15% among films), against a bar of 10% and 69% for predicting no change", "least_change_taken_as_resolved": "17%"}}, "failed": {"Tauc gap, between like materials": "an error in a change of 29%, against a bar of 9% and 24% for predicting no change"}}, "atoms_in_the_cell": {"Ge": 29, "S": 38, "Sb": 30, "Si": 6}, "density_g_per_cm3": 4.329, "youngs_modulus_gpa": 32.965, "mean_coordination": 2.99, "mean_bond_length_angstrom": 2.507, "formation_energy_ev_per_atom": -0.131, "refractive_index": 3.829, "tauc_gap_ev": 0.731, "bulk_modulus_gpa": 22.692, "shear_modulus_gpa": 13.103, "hse06_gap_between_levels_at_gamma_ev": 0.259, "failures": ["It gave no response to a field. Its gap in r²SCAN is under 0.25 eV, which is too narrow for a finite field."], "structure_from_the_learned_potential": {"cubic_cell_side_angstrom": 13.938, "positions_angstrom": {"Ge": [[11.347, 10.831, 5.392], [5.567, 4.253, 12.922], [5.96, 11.871, 9.29], [6.828, 13.371, 7.489], [9.816, 8.442, 11.213], [7.798, 13.171, 0.108], [11.624, 13.638, 7.181], [0.658, 9.429, 3.988], [3.702, 8.176, 9.142], [6.397, 6.071, 6.954], [3.674, 6.945, 4.833], [8.216, 4.74, 2.133], [10.84, 11.051, 13.691], [3.695, 5.907, 10.075], [3.621, 3.876, 7.142], [0.364, 1.212, 13.033], [8.988, 2.507, 12.115], [11.468, 13.422, 0.397], [11.751, 6.915, 10.423], [9.152, 10.064, 2.506], [2.868, 11.18, 10.908], [11.032, 8.379, 2.499], [9.48, 12.468, 3.356], [6.347, 7.842, 0.734], [3.947, 3.386, 4.714], [5.563, 8.352, 7.528], [1.821, 3.482, 3.448], [7.151, 9.673, 8.955], [9.388, 13.105, 10.7]], "S": [[3.442, 11.423, 2.562], [0.639, 13.36, 8.796], [8.103, 1.364, 10.064], [5.763, 12.531, 5.612], [6.23, 12.744, 11.36], [11.026, 4.949, 11.386], [10.867, 10.451, 11.514], [6.306, 13.264, 1.95], [4.159, 9.297, 11.009], [2.577, 0.22, 6.151], [9.499, 0.028, 1.635], [13.829, 2.13, 11.006], [4.657, 2.074, 10.954], [9.248, 10.189, 8.317], [7.574, 8.607, 10.871], [9.55, 7.497, 13.284], [1.833, 3.01, 8.168], [7.967, 2.936, 3.257], [2.806, 6.001, 6.767], [4.906, 1.488, 3.947], [4.14, 7.916, 1.729], [4.141, 6.032, 12.263], [1.693, 9.71, 0.135], [8.752, 10.437, 0.337], [7.089, 1.565, 13.281], [13.814, 13.027, 12.247], [11.734, 12.427, 3.819], [9.78, 4.278, 0.494], [3.791, 11.784, 8.732], [10.475, 0.364, 12.427], [5.609, 1.355, 7.395], [6.292, 5.448, 1.132], [12.364, 9.633, 0.785], [5.163, 10.6, 13.848], [3.541, 13.352, 13.493], [7.634, 4.844, 11.649], [11.433, 13.934, 9.491], [12.479, 11.556, 7.16]], "Sb": [[11.735, 4.964, 4.048], [2.45, 5.041, 1.348], [2.838, 0.696, 8.613], [9.054, 6.163, 6.618], [12.813, 2.179, 1.068], [2.753, 1.609, 0.275], [12.981, 5.946, 8.175], [12.982, 1.79, 6.184], [1.981, 10.562, 6.074], [1.369, 6.884, 3.362], [5.572, 4.342, 8.896], [1.067, 1.06, 2.616], [7.085, 8.619, 3.285], [11.735, 3.289, 8.315], [12.288, 8.463, 4.885], [12.695, 6.304, 1.784], [9.088, 13.695, 6.066], [0.008, 7.731, 11.734], [8.725, 10.793, 6.008], [9.319, 3.299, 6.708], [4.552, 9.417, 5.301], [1.287, 8.577, 8.051], [0.061, 4.615, 13.791], [10.661, 2.349, 4.312], [9.124, 6.679, 3.784], [0.336, 10.161, 10.15], [0.985, 5.357, 10.321], [0.316, 11.016, 1.741], [5.728, 5.354, 4.408], [0.383, 4.861, 5.268]], "Si": [[3.573, 9.812, 1.094], [4.631, 0.395, 5.718], [4.674, 12.359, 1.039], [6.36, 0.985, 11.307], [13.43, 0.136, 10.403], [9.403, 5.475, 12.685]]}}, "structure_relaxed_by_dft": {"cubic_cell_side_angstrom": 13.995, "positions_angstrom": {"Ge": [[11.409, 11.01, 5.345], [5.508, 3.983, 12.838], [6.056, 11.984, 9.312], [6.882, 13.522, 7.562], [9.828, 8.426, 11.181], [7.815, 13.176, 0.033], [11.697, 13.71, 7.393], [0.671, 9.512, 4.032], [3.625, 8.225, 9.217], [6.337, 6.185, 7.001], [3.672, 6.993, 4.916], [8.295, 4.834, 2.2], [11.074, 11.057, 13.755], [3.565, 5.897, 10.062], [3.591, 3.897, 7.175], [0.431, 1.231, 13.104], [9.086, 2.422, 11.848], [11.492, 13.499, 0.298], [11.802, 6.94, 10.456], [9.247, 10.186, 2.295], [2.972, 11.21, 10.969], [11.068, 8.406, 2.501], [9.522, 12.502, 3.324], [6.425, 7.823, 0.657], [3.937, 3.403, 4.752], [5.451, 8.465, 7.582], [1.785, 3.52, 3.487], [7.169, 9.742, 8.872], [9.781, 12.398, 10.626]], "S": [[3.414, 11.464, 2.589], [0.751, 13.339, 8.858], [7.974, 1.473, 9.954], [5.818, 12.636, 5.682], [6.194, 12.85, 11.399], [11.243, 5.023, 11.607], [11.078, 10.448, 11.497], [6.284, 13.382, 1.98], [4.154, 9.258, 11.14], [2.615, 0.23, 6.224], [9.498, 13.989, 1.573], [0.054, 2.055, 11.011], [4.683, 2.189, 11.141], [9.252, 9.869, 8.016], [7.624, 8.732, 10.842], [9.511, 7.562, 13.28], [1.815, 3.005, 8.21], [7.974, 3.031, 3.37], [2.731, 6.026, 6.812], [4.878, 1.505, 3.957], [4.226, 7.957, 1.805], [4.067, 5.767, 12.244], [1.738, 9.638, 0.216], [8.912, 10.515, 0.09], [7.262, 1.568, 13.242], [13.917, 13.071, 12.381], [11.825, 12.554, 3.753], [9.979, 4.472, 0.651], [3.859, 11.832, 8.802], [10.109, 13.803, 12.44], [5.606, 1.426, 7.412], [6.458, 5.483, 1.09], [12.54, 9.553, 0.77], [5.198, 10.674, 13.957], [3.489, 13.395, 13.611], [7.85, 4.724, 11.704], [11.576, 13.895, 9.701], [12.549, 11.627, 7.163]], "Sb": [[11.656, 5.077, 4.343], [2.488, 5.069, 1.376], [2.886, 0.718, 8.668], [9.02, 6.23, 6.716], [12.886, 2.244, 1.033], [2.788, 1.623, 0.378], [12.836, 5.892, 8.147], [12.891, 1.893, 6.361], [1.967, 10.676, 6.127], [1.35, 6.917, 3.394], [5.546, 4.449, 8.882], [1.005, 1.088, 2.646], [7.179, 8.848, 3.153], [11.477, 3.304, 8.435], [12.324, 8.605, 4.892], [12.725, 6.18, 2.009], [9.19, 13.852, 6.296], [0.031, 7.8, 11.735], [8.74, 11.03, 5.851], [9.133, 3.342, 6.643], [4.483, 9.532, 5.353], [1.217, 8.716, 8.07], [0.074, 4.727, 13.864], [10.66, 2.426, 4.345], [9.074, 6.845, 3.837], [0.42, 10.277, 10.243], [0.865, 5.376, 10.32], [0.386, 11.038, 1.758], [5.729, 5.376, 4.439], [0.404, 4.934, 5.33]], "Si": [[3.636, 9.839, 1.151], [4.665, 0.424, 5.754], [4.688, 12.43, 1.09], [6.42, 1.016, 11.322], [13.631, 0.047, 10.487], [9.514, 5.483, 12.805]]}}, "run_times": ["melt and quench on a learned NEP in LAMMPS, and an anneal on PET-MAD-S 1.6, 6 runs (97 to 103 atoms): 928 to 1,022 s each on 4 vCPUs (AMD EPYC).", "r²SCAN+rVV10 relaxation in VASP, 6 runs (97 to 103 atoms): 400 to 1,308 s each on 16 vCPUs (AMD EPYC, Intel Xeon).", "r²SCAN response to a field in VASP, 3 runs (97 to 103 atoms): 2,911 to 3,896 s each on 16 vCPUs (AMD EPYC).", "r²SCAN+rVV10 force constants in VASP, 3 runs (97 to 103 atoms): 381 to 916 s each on 16 vCPUs (AMD EPYC, Intel Xeon).", "r²SCAN+rVV10 elastic constants in VASP, 6 runs (97 to 103 atoms): 699 to 1,230 s each on 16 vCPUs (AMD EPYC, Intel Xeon).", "HSE06 levels in VASP, 4 runs (97 to 103 atoms): 148 to 244 s each on 16 vCPUs (AMD EPYC, Intel Xeon).", "r²SCAN optical spectrum in VASP, 4 runs (97 to 103 atoms): 322 to 1,210 s each on 16 vCPUs (AMD EPYC, Intel Xeon).", "r²SCAN response to a field in VASP, with no result: 151 s on 16 vCPUs (AMD EPYC)."]}